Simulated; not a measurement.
{"formula": "LiInThCl6", "space_group": "P-31c", "property": "refractive index and optical absorption", "method": {"name": "r²SCAN+rVV10 by independent particles, moved to HSE06's gap, without excitons, local fields, phonons or spin–orbit coupling", "program": "dft", "known_error": "In our tests on 54 crystals with direct gaps over 1.2 eV, it missed the refractive index measured below the gap by 3% on average, while Abbe numbers were about a quarter too high, and absorption near the edge was often only half the measured."}, "notes": ["The onsets rest on HSE06's gap, which is too narrow in such halides, and leave out excitons, which lower a real edge and so take back part of that error. In our tests on five, that gap lay from 1.5 eV under the measured edge of absorption to 0.3 above it.", "The remaining notes are on the crystal's structure and ground state.", "The gap of a halide in r²SCAN+rVV10 is typically 25 to 35% too narrow, by our tests."], "caution": "Some of these results are doubtful; see the notes after them.", "values": {"refractive_index_at_long_wavelengths": 1.8, "electronic_permittivity": 3.25, "refractive_index_at_589_nm": 1.84, "refractive_index_at_589_nm_by_polarisation": {"across c": 1.84, "along c": 1.85}, "birefringence_at_long_wavelengths": 0.001, "birefringence_at_589_nm": 0.003, "abbe_number": 27, "onset_of_direct_absorption_at_1_per_μm_eV": 4.66, "onset_above_band_gap_eV": 0.36, "onset_of_direct_absorption_at_10_per_μm_eV": 4.85, "direct_absorption_at_589_nm_per_μm": 0, "efficiency_of_an_ideal_solar_cell_0.5_μm_thick_by_direct_absorption_percent": 0.0}, "structure": {"cell": {"a": 6.823, "c": 13.397}, "sites": [["Li", "2c", "1/3", "2/3", 0.25], ["In", "2b", 0, 0, 0], ["Th", "2d", "2/3", "1/3", 0.25], ["Cl", "12i", 0.0123, 0.3767, 0.1369]], "relaxed_in": "r²SCAN+rVV10", "starting_structure": "a calculated one from the Alexandria database"}, "ground_state": {"method": "r²SCAN+rVV10", "program": "dft", "energy_above_hull_meV_per_atom": 63, "magnetic_order": "none"}, "notes_on_the_results": {"notes": ["Every transition is moved up by 1.09 eV, which makes the least direct gap 4.51 eV, as in HSE06. The band gap in HSE06 is 4.30 eV, and without phonons nothing is absorbed between the two.", "The transition across r²SCAN+rVV10's least direct gap, at Γ, is forbidden or nearly so: its Kane energy 2|p|²/m is under 0.01 eV. The first transition at that point whose mean Kane energy is 1 eV or more lies 0.65 eV higher.", "Some polarisation reaches 1 per μm at 4.63 eV, and at 4.73 eV all of them do, a spread of 0.10 eV. By axis, it is first reached at 4.73 eV across c and 4.63 eV along c.", "Up to 12 eV, the mean ε₂, smoothed by 0.1 eV, has 5 peaks, of which the lowest in energy and the most prominent are 3.0 at 5.5 eV, 3.8 at 6.7 eV, 4.3 at 7.5 eV and 4.0 at 10.8 eV.", "Spin–orbit coupling, which is left out, narrows the least direct gap by 0.08 eV, and may move the onsets by as much."]}, "run_times": {"this_property": ["HSE06 single point with band energies (18 atoms, 12 k-points, bands at 3 k-points): 23 s on 16 vCPUs (Intel Xeon).", "r²SCAN+rVV10 single point with independent-particle optics (18 atoms, 48 k-points, 189 bands, k·p interpolation between the k-points): 2.6 min on 4 vCPUs (Intel Xeon).", "r²SCAN+rVV10 single point with independent-particle optics (18 atoms, 48 k-points, 1 k-point for the optics, 64 empty bands): 74 s on 4 vCPUs (Intel Xeon).", "Together these used 21 vCPU-minutes."]}}